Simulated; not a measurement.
{"material": "amorphous Sb₁₉Ge₁₆Se₄₃Te₂₂", "nominal_atomic_percent": {"Ge": 16.0, "Sb": 19.0, "Se": 43.0, "Te": 22.0}, "how_its_cells_were_made": "A learned potential (a NEP) cooled 6 melts of about 100 atoms (starting temperature 1200 K) at 0.7 K/ps, under 0.3 GPa, and another, PET-MAD, annealed them. VASP, in r²SCAN+rVV10 without spin, then relaxed each glass's atoms and volume at 0 K. The melts were cooled under a load, which was chosen to bring six trial glasses near their measured densities. So fast a quench leaves more disorder than a real glass has, and the composition may really crystallise or unmix.", "cell": "Number 5 of 6. One cell's values scatter about the glass's.", "atoms_in_the_cell": {"Ge": 16, "Sb": 18, "Se": 42, "Te": 22}, "structure": {"method": "A learned potential's quench, last relaxed in r²SCAN+rVV10 by our DFT code.", "cubic_cell_side_angstrom": 14.596, "positions_angstrom": {"Ge": [[9.88, 13.7, 11.14], [12.48, 6.37, 4.15], [4.65, 0.56, 9.07], [5.66, 4.85, 13.48], [5.64, 10.1, 14.29], [1.12, 0.91, 0.08], [8.13, 13.88, 8.02], [2.01, 13.76, 11.42], [1.91, 14.56, 6.81], [9.68, 1.2, 14.52], [12.18, 7.19, 0.15], [3.02, 3.47, 7.57], [11.39, 8.82, 7.05], [6.62, 2.16, 5.97], [8.47, 12.11, 13.38], [2.73, 12.49, 1.27]], "Sb": [[12.81, 14.25, 13.0], [5.15, 7.25, 1.47], [3.92, 9.94, 10.7], [10.54, 2.2, 5.49], [1.28, 8.55, 0.09], [4.14, 2.49, 0.84], [8.44, 10.32, 9.04], [2.99, 7.36, 9.7], [13.05, 3.07, 1.36], [13.67, 7.6, 10.79], [0.13, 3.94, 9.67], [0.69, 11.03, 8.94], [7.55, 3.48, 2.73], [6.67, 14.14, 1.9], [3.87, 5.49, 4.67], [13.22, 10.42, 3.61], [7.34, 7.1, 11.01], [11.18, 4.44, 12.55]], "Se": [[6.36, 2.61, 13.96], [5.07, 4.42, 6.82], [13.03, 4.09, 3.88], [10.22, 13.12, 8.87], [0.56, 13.2, 0.46], [10.69, 7.02, 12.9], [6.41, 9.5, 1.85], [11.37, 6.52, 6.25], [4.3, 14.31, 6.85], [5.37, 5.38, 11.17], [12.67, 5.49, 9.64], [5.57, 2.09, 3.66], [4.37, 13.58, 10.77], [9.29, 9.88, 6.6], [3.48, 4.82, 14.47], [1.06, 2.29, 1.97], [8.43, 3.92, 5.24], [8.82, 3.94, 11.4], [13.27, 9.27, 0.33], [7.67, 13.86, 11.95], [1.75, 2.21, 6.01], [11.77, 0.03, 0.71], [3.39, 2.51, 9.7], [10.27, 3.67, 0.33], [7.51, 10.05, 12.79], [8.49, 12.36, 1.11], [7.12, 6.31, 0.02], [3.31, 14.01, 2.94], [11.57, 8.98, 9.37], [6.67, 12.0, 8.07], [8.89, 1.11, 2.42], [6.39, 8.53, 9.03], [6.16, 6.16, 3.72], [13.27, 10.05, 6.23], [14.23, 1.88, 13.07], [3.17, 1.0, 13.52], [10.68, 11.86, 12.43], [4.17, 8.5, 13.37], [1.45, 5.23, 7.79], [11.16, 1.07, 11.56], [0.64, 8.25, 8.76], [3.11, 10.87, 8.22]], "Te": [[12.6, 13.9, 5.99], [1.5, 6.08, 11.72], [3.3, 7.94, 6.06], [4.65, 12.5, 14.05], [6.72, 12.52, 4.26], [1.38, 10.96, 11.73], [4.14, 11.62, 4.55], [8.71, 14.59, 5.57], [0.56, 13.64, 4.73], [10.63, 6.96, 2.31], [11.43, 12.72, 3.73], [7.16, 1.38, 9.25], [10.7, 2.57, 8.23], [13.39, 2.46, 7.43], [5.57, 9.38, 5.62], [13.86, 5.26, 14.31], [0.19, 7.69, 4.33], [8.83, 5.43, 9.34], [0.65, 14.25, 9.09], [2.38, 10.1, 2.24], [10.53, 9.78, 3.24], [1.5, 6.52, 2.21]]}}, "density": {"method": "The volume that VASP's r²SCAN+rVV10 gave after the learned potential's quench.", "known_error": "It was about 4% under the measured density in 32 chalcogenide glasses and films.", "g_per_cm3": 5.06}, "thermal_conductivity": {"method": "Calculated by the harmonic theory of Allen and Feldman, in r²SCAN+rVV10 without spin, by our plane-wave PAW DFT code. That relaxed the cell's atoms again at its volume, to 0.003 eV/Å, and found its force constants by perturbation theory, at 300 eV and Γ. They were interpolated to 4×4×4 wavevectors, with the long-ranged forces of the Born charges. A mode's diffusivity sums its couplings to the others by the heat flux, and we gave that sum's delta function a Gaussian's standard deviation of 0.34 meV, which is four spacings of the lower half of the modes. The modes have Bose–Einstein statistics, and the structure is frozen at every temperature. Anharmonicity, the long free paths of sound waves, any electrons' heat and a film's interfaces are left out.", "known_error": "It usually reads low, and it failed its check on changes. For about 35 chalcogenide glasses and films at room temperature, it gave a median of about 0.75 of the measured value, and 0.6 to 1.15 for eight in ten. Most bulk selenides read about 0.7, as did Ge₂Sb₂Te₅, the best-measured film, while one laboratory's films and two Te-rich glasses mostly read high. It followed the changes among bulk Ge–Ga–Se glasses, but among like tellurides it did worse than assuming none. Other temperatures are unchecked, and many such glasses soften or crystallise below 600 K.", "cautions": ["Some of these results are doubtful; see the notes after them."], "at_300_k_w_per_m_k": 0.157, "along_x_y_and_z_at_300_k_w_per_m_k": [0.163, 0.165, 0.144], "by_temperature_w_per_m_k": {"100 K": 0.146, "150 K": 0.152, "200 K": 0.155, "250 K": 0.157, "300 K": 0.157, "400 K": 0.158, "500 K": 0.159, "600 K": 0.159}, "notes_on_the_results": {"cautions": ["In this cell, some interpolated modes away from Γ are imaginary, and are left out."]}}, "dielectric_response": {"method": "Perturbation theory in r²SCAN+rVV10 by our DFT code, on one shifted k-point, with the ions' part from the harmonic modes at Γ. One soft mode can dominate that part in a cell.", "known_error": "These weren't checked against measurements, and defect levels in a quenched cell's gap can inflate them. In 99 chalcogenide cells the electronic constant was a median 6% above that of a method in VASP, and the static one 9%. In this cell, the program warned that the k-points may be too few for this response.", "electronic_dielectric_constant": 11.1, "static_dielectric_constant": 26.7, "mean_born_charges_e": {"Ge": 2.49, "Sb": 3.03, "Se": -1.87, "Te": -0.72}}, "run_times": ["r²SCAN+rVV10 relaxation, perturbation theory with a field and Allen–Feldman sums in our DFT code (98 atoms): 1,119 s on 16 vCPUs (AMD EPYC)."]}